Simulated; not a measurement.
{"material": "amorphous Ge₃₄Sb₃₁Te₃₅", "family": "selector and phase-change alloys", "design": {"base": "Ge", "second": "Te", "second_percent": 35, "third": "Sb", "third_percent": 31, "fourth": null, "fourth_percent": 0}, "nominal_atomic_percent": {"Ge": 34.0, "Sb": 31.0, "Te": 35.0}, "method": "A learned potential (a NEP) cooled 6 melts of about 100 atoms (starting temperature 1200 K) at 0.7 K/ps, under 0.3 GPa, and another, PET-MAD, annealed them. r²SCAN+rVV10 then relaxed each glass's atoms and volume at 0 K. The melts were cooled under a load, which was chosen to bring six trial glasses near their measured densities. So fast a quench leaves more disorder than a real glass has, and the composition may really crystallise or unmix. VASP then calculated the cells in r²SCAN+rVV10 at one k-point, without spin. A cell counts as relaxed if no force is over 0.15 eV/Å. A learned potential proposes how the ions follow a strain or a field, and directions in which it slides are pinned. That can leave one cell's modulus a fifth too high. The moduli are Voigt's averages, an upper bound. Neighbours are counted within 0.4 Å of the sum of their covalent radii but not across four-membered rings, and their means are over the atoms. The mean bond length averages each kind of bond's median. The formation energy is from the elements' crystals and molecules, whose runs had their own cutoff and k-meshes, with no correction. The electrons' responses are plain r²SCAN's. The spectrum is of independent electrons on a finer mesh, with the empty bands raised by HSE06's shift. Tauc's line is fitted where α is 100,000 to 400,000 per cm. The index is at 1550 nm, from that spectrum alone. The index leaves out the defects' absorption, below the Tauc gap or under 0.25 eV in r²SCAN. A nearly gapless cell's index can be a fifth from the others'.", "check_against_measurements": {"summary": "Against measurements on chalcogenide films and glasses, this method's mean error, and its root-mean-square error in a change, were: density 3% low and 4% (32 cases, and 1 with no value); Young's modulus 14% low and 20% (32 cases); index 7% high and 11% (18 cases); dielectric constant κ 4% high and 24% (8 cases, and 2 with no value); Tauc gap 22% low and 29% (27 cases). Over amorphous materials of all sorts, they were 1% high and 2% for 50 bond lengths, and 1% high and 13% for 53 coordination numbers. Between like materials the Tauc gap did no better than predicting no change. There were too few cases to judge dielectric constant κ. No formation energy or thermal conductivity was compared.", "properties": {"density": {"bar": "met", "least_change_taken_as_resolved": "10%"}, "Young's modulus": {"bar": "missed, with an error in a change of 20%, against a bar of 13% and 44% for predicting no change", "least_change_taken_as_resolved": "22%"}, "refractive index": {"bar": "missed, with an error in a change of 11%, against a bar of 3.5% and 22% for predicting no change", "least_change_taken_as_resolved": "13%"}, "mean bond length": {"bar": "missed, with an error in a change of 2.7% among films, against a bar of 2% and 22% for predicting no change", "least_change_taken_as_resolved": "4%"}, "mean coordination number": {"bar": "missed, with an error in a change of 13% (15% among films), against a bar of 10% and 69% for predicting no change", "least_change_taken_as_resolved": "17%"}}, "failed": {"Tauc gap, between like materials": "an error in a change of 29%, against a bar of 9% and 24% for predicting no change"}}, "remarks": ["Tauc's line is fitted to the cells' mean r²SCAN spectrum of independent electrons, raised by that much, where α is 100,000 to 400,000 cm⁻¹."], "caution": "Some of these results are doubtful; see the notes after them.", "density_g_per_cm3": {"mean": 5.682, "standard_error": 0.028, "cells": 6}, "youngs_modulus_gpa": {"mean": 30.744, "standard_error": 1.231, "cells": 6}, "refractive_index": {"mean": 5.166, "standard_error": 0.167, "cells": 4}, "tauc_gap_ev": {"mean": 0.257, "standard_error": 0.027, "cells": 4}, "mean_coordination": {"mean": 3.077, "standard_error": 0.014, "cells": 6}, "mean_bond_length_angstrom": {"mean": 2.722, "standard_error": 0.003, "cells": 6}, "formation_energy_ev_per_atom": {"mean": 0.083, "standard_error": 0.003, "cells": 6}, "reuss_lower_bound_on_youngs_modulus_gpa": 27.146, "neighbours": {"Ge": {"Ge": {"number": 1.422, "median_distance_angstrom": 2.495}, "Sb": {"number": 0.922, "median_distance_angstrom": 2.704}, "Te": {"number": 1.495, "median_distance_angstrom": 2.672}}, "Sb": {"Ge": {"number": 1.011, "median_distance_angstrom": 2.704}, "Sb": {"number": 1.247, "median_distance_angstrom": 2.917}, "Te": {"number": 0.909, "median_distance_angstrom": 2.89}}, "Te": {"Ge": {"number": 1.452, "median_distance_angstrom": 2.672}, "Sb": {"number": 0.805, "median_distance_angstrom": 2.89}}}, "spectrum": {"note": "Near and below the gap it includes the defect states that so fast a quench leaves.", "photon_energy_ev": [0.3, 0.8, 1.3, 1.8, 2.3, 2.8, 3.3], "epsilon_2": [26.577, 14.371, 16.34, 19.392, 20.168, 19.723, 17.929]}, "notes_on_the_results": {"remarks": ["Cell 1 gave no response to a field. Its gap in r²SCAN is under 0.25 eV, which is too narrow for a finite field.", "Cell 2 gave no response to a field. Its gap in r²SCAN is under 0.25 eV, which is too narrow for a finite field.", "Cell 3 gave no response to a field. Its gap in r²SCAN is under 0.25 eV, which is too narrow for a finite field.", "Cell 4's response to a field is kept, but is doubtful. Its gap in r²SCAN is under 0.25 eV on the spectrum's finer mesh, and defect levels often inflate such a cell's ε∞, which here is 23.8.", "HSE06's highest filled and lowest empty levels at Γ, which may be a defect's, lie 0.41, 0.25, 0.44, 0.61 eV apart in the cells. It puts the six levels on each side of the gap 0.23 eV further apart, on average, than r²SCAN does.", "The cells' own indices are 5.403, 4.648, 5.341, 5.239, and those cells' mean density is 5.686 g/cm³.", "These cells' mean spectrum absorbs at the index's wavelength (α is about 100,000 cm⁻¹), so that figure is the real part."]}, "run_times": ["melt and quench on a learned NEP in LAMMPS, and an anneal on PET-MAD-S 1.6, 6 runs (97 to 103 atoms): 1,307 to 1,435 s each on 4 vCPUs (AMD EPYC).", "r²SCAN+rVV10 relaxation in VASP, 6 runs (97 to 103 atoms): 510 to 1,214 s each on 16 vCPUs (AMD EPYC, Intel Xeon).", "r²SCAN response to a field in VASP, with no result, 3 runs: 50 to 110 s each on 16 vCPUs (AMD EPYC, Intel Xeon).", "r²SCAN+rVV10 elastic constants in VASP, 6 runs (97 to 103 atoms): 642 to 2,006 s each on 16 vCPUs (AMD EPYC, Intel Xeon).", "HSE06 levels in VASP, 4 runs (97 to 103 atoms): 181 to 300 s each on 16 vCPUs (AMD EPYC, Intel Xeon).", "r²SCAN optical spectrum in VASP, 4 runs (97 to 103 atoms): 396 to 591 s each on 16 vCPUs (AMD EPYC, Intel Xeon).", "r²SCAN response to a field in VASP (103 atoms): 4,363 s on 16 vCPUs (AMD EPYC).", "r²SCAN+rVV10 force constants in VASP (103 atoms): 591 s on 16 vCPUs (AMD EPYC)."]}